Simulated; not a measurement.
{"formula": "Ca2Si", "space_group": "Pnma", "property": "point defect", "of": {"defect": "interstitial H"}, "method": {"name": "HSE06 supercell at one k-point, with the atoms held where r²SCAN left them after a search in PBEsol, and corrected for its size", "program": "VASP 6.6.1, with our DFT code for the band gap and the permittivities, our DFT code for the step to the valence-band top, and pydefect 0.10.1 for the correction", "known_error": "Hydrogen's levels were 0.09 eV from measured ones on average in eight semiconductors. Any check of this hybrid's levels against measurement, here or in the notes, used r²SCAN's step from the supercell's highest filled level to the valence-band top. None was repeated with the hybrid's own step, which is used here. That step is calculated in our DFT code, and is taken to be the same in VASP."}, "notes": ["Only its likeliest places were calculated, so a lower one may have been missed. Only the nearest neighbours are listed, so longer bonds may be left out."], "caution": "Some of these results are doubtful; see the notes after them.", "values": {"host_band_gap_eV": 0.71, "stable_charges": [1, -1], "transition_levels": [{"charges": "+1/-1", "above_valence_band_eV": 0.32, "below_conduction_band_eV": 0.39}]}, "structure": {"cell": {"a": 7.619, "b": 4.815, "c": 9.007}, "sites": [["Ca", "4c", 0.0194, 0.25, 0.1776], ["Ca", "4c", 0.1537, 0.25, 0.5751], ["Si", "4c", 0.2534, 0.25, 0.8958]], "relaxed_in": "r²SCAN", "starting_structure": "a calculated one from the Materials Project"}, "ground_state": {"method": "r²SCAN", "program": "our DFT code", "energy_above_hull_meV_per_atom": 0, "magnetic_order": "none"}, "notes_on_the_results": {"notes": ["Charges from +1 to −1 were calculated, in a supercell of 48 atoms whose images lie 11.8 Å apart. There, at one mean-value k-point, away from Γ, VASP relaxed twelve defect structures with PBEsol, and then, with r²SCAN, the best at each charge that the defect held. A relaxation stops, often at its first step in the second functional, once it is predicted to gain under 4 meV more in the first or 8 meV in the second, and that gain is counted. One that runs out of steps may have up to 50 meV left. The size correction (after Kumagai and Oba) uses a static permittivity of 23 to 27 by axis, from our DFT code's perturbation theory with r²SCAN. That functional gives this crystal a direct gap of only 0.54 eV, so the permittivity is a rough one, from a coarse k-mesh that avoids the points of high symmetry.", "VASP then ran HSE06 on three of the defect's structures and on the perfect cell, with the atoms held. Those are the states that were stable in r²SCAN or might become so, and the hybrid hasn't tested any other charge. The valence-band top is the perfect cell's highest level, moved by HSE06's own step from its k-point to the true top, and the gap of 0.7 eV is HSE06's by our DFT code. The step from the perfect cell's highest filled level to the valence-band top is 0.17 eV, by two HSE06 runs in our DFT code on r²SCAN's structures: the perfect supercell at its one k-point, and the crystal's own cell on a k-mesh. Having only one k-point shifts that level, usually downwards through the exact exchange, and counting the step from it cancels that error.", "As the Fermi level rises through the gap, the defect's charge goes from +1 to −1. (+1/−1) lies 0.32 eV above the valence-band top and 0.39 eV below the conduction-band bottom. It takes more than one electron at once (negative U), and there the charge 0 lies 0.31 eV higher by a hydrogen-like estimate.", "Counting from the valence-band top, the study from r²SCAN's energies, in the same gap, has (+1/−1) at 0.29 eV.", "At a charge of +1, it has 1 Si at 1.58 Å. At a charge of −1, it has 4 Ca at 2.12 to 2.29 Å.", "The remaining notes are on the crystal's structure and ground state.", "At its size, the gap in r²SCAN is typically 20 to 40% too narrow, by our tests, and can be under half the real one."]}, "run_times": {"this_property": ["Our DFT code, r²SCAN single point (12 atoms, 45 k-points): 7 s on 4 vCPUs (AMD EPYC).", "Our DFT code, HSE06 single point with band energies (12 atoms, 54 k-points, bands at 2 k-points): 88 s on 16 vCPUs (AMD EPYC).", "Our DFT code, r²SCAN single point with band energies (12 atoms, 72 k-points, bands at 4 k-points): 14 s on 4 vCPUs (AMD EPYC).", "Our DFT code, r²SCAN DFPT permittivity and Born charges with their ground state (12 atoms, 45 k-points): 2.3 min on 16 vCPUs (AMD EPYC).", "Our DFT code, r²SCAN DFPT Γ-point phonons with their ground state (12 atoms, 45 k-points): 6.8 min on 16 vCPUs (AMD EPYC).", "pydefect, finite-size charge corrections, 14 runs: 2 to 3 s each on 4 vCPUs (AMD EPYC), summing to 29 s.", "Our DFT code, HSE06 single point of the perfect supercell for the step to the valence-band top (48 atoms, 1 k-point): 20 s on 16 vCPUs (Intel Xeon).", "Our DFT code, HSE06 single point with band edges for the step to the valence-band top (12 atoms, 60 k-points): 24 s on 16 vCPUs (Intel Xeon).", "Its runs, timed or not, include those on the perfect crystal, and the semilocal search for the defect's structures."]}}